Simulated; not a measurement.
{"formula": "HfZnGaAl", "space_group": "Pmmm", "property": "Bader charges", "method": {"name": "r²SCAN, with Bader's analysis of the density", "program": "our DFT code", "known_error": "In our tests on over 100 crystals, our DFT code's and VASP's mean charges of an element differed by 0.01 e in the median, and by about 0.3 e at most, in perchlorates, where our DFT code's match a calculation with all the electrons."}, "notes": ["A Bader charge is not an oxidation state: in a salt it's usually smaller, and in an alloy it also counts how the atoms share the space.", "Our own script averages the atoms' charges, and gives any maximum of the density on a bond between two like atoms of a non-metal or metalloid to those atoms.", "Electrons between the atoms, as in an electride, count as an atom's unless the density has a maximum there.", "The values leave out spin–orbit coupling."], "values": {"mean_charges_e": {"Hf": 1.1, "Zn": -0.54, "Ga": -0.82, "Al": 0.26}, "mean_basin_volumes_Å3": {"Hf": 15.3, "Zn": 16.3, "Ga": 18.8, "Al": 14.3}}, "structure": {"cell": {"a": 3.989, "b": 4.009, "c": 4.05}, "sites": [["Hf", "1a", 0, 0, 0], ["Zn", "1g", 0, 0.5, 0.5], ["Ga", "1f", 0.5, 0.5, 0], ["Al", "1d", 0.5, 0, 0.5]], "relaxed_in": "r²SCAN", "starting_structure": "a calculated one from the Alexandria database"}, "ground_state": {"method": "r²SCAN", "program": "our DFT code", "energy_above_hull_meV_per_atom": 2, "magnetic_order": "none"}, "run_times": {"this_property": ["Our DFT code, r²SCAN single point with Bader charges (4 atoms, 3,168 k-points): 37 s on 4 vCPUs (AMD EPYC)."]}}